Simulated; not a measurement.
{"material": "amorphous Si₇₃C₂₇ at 2.199 g/cm³", "family": "covalent amorphous films", "design": {"base": "Si", "second": "C", "second_percent": 27, "third": null, "third_percent": 0, "fourth": null, "fourth_percent": 0, "packing": 90}, "nominal_atomic_percent": {"C": 27.0, "Si": 73.0}, "method": "One cell of this glass, which learned potentials quenched from the melt and DFT then relaxed. One cell's values scatter about the glass's. Springs hindered gas molecules from forming while it was hot, and where there is Si they also hinder any O from bonding to C or H. The density is an input. So fast a quench leaves far more dangling bonds than a real film has, and the composition may really crystallise or unmix. VASP then calculated the cells in r²SCAN+rVV10 at one k-point, without spin. A learned potential proposes how the ions follow a strain or a field, and directions in which it slides are pinned. That can leave one cell's modulus a fifth too high. The moduli are Voigt's averages, an upper bound. Neighbours are counted within 0.4 Å of the sum of their covalent radii but not across four-membered rings, and their means are over the atoms other than hydrogen. The mean bond length averages each kind of bond's median, and leaves out bonds to hydrogen. The formation energy is from the elements' crystals and molecules, with no correction. The electrons' responses are plain r²SCAN's. The spectrum is of independent electrons on a finer mesh, with the empty bands raised by HSE06's shift. The index is at 633 nm, from ε∞ in a finite field, with that spectrum's dispersion.", "check_against_measurements": {"summary": "Against measurements on deposited films, at their measured densities, this method's mean error, and its root-mean-square error in a change, were: Young's modulus 15% high and 31% (9 cases, and 4 with no value); index 31% high and 76% (10 cases, and 7 with no value); dielectric constant κ 4% low and 23% (13 cases, and 1 with no value). Over amorphous materials of all sorts, they were 1% high and 2% for 50 bond lengths, and 1% high and 13% for 53 coordination numbers. The index did no better than predicting no change. No formation energy or thermal conductivity was compared.", "properties": {"Young's modulus": {"bar": "missed, with an error in a change of 31%, against a bar of 22% and 143% for predicting no change", "least_change_taken_as_resolved": "37%"}, "dielectric constant κ": {"bar": "missed, with an error in a change of 23%, against a bar of 15% and 40% for predicting no change", "least_change_taken_as_resolved": "27%"}, "mean bond length": {"bar": "missed, with an error in a change of 2.7% among films, against a bar of 2% and 22% for predicting no change", "least_change_taken_as_resolved": "4%"}, "mean coordination number": {"bar": "missed, with an error in a change of 13% (15% among films), against a bar of 10% and 69% for predicting no change", "least_change_taken_as_resolved": "17%"}}, "failed": {"refractive index": "an error in a change of 76%, against a bar of 3.5% and 18% for predicting no change"}}, "atoms_in_the_cell": {"C": 27, "Si": 73}, "density_g_per_cm3": 2.199, "youngs_modulus_gpa": 123.45, "mean_coordination": 3.8, "mean_bond_length_angstrom": 2.126, "formation_energy_ev_per_atom": 0.289, "pressure_gpa": -5.362, "static_dielectric_constant": 14.602, "refractive_index": 3.666, "bulk_modulus_gpa": 63.392, "shear_modulus_gpa": 52.512, "electronic_dielectric_constant": 11.193, "hse06_gap_between_levels_at_gamma_ev": 1.018, "failures": [], "structure_from_the_learned_potential": {"cubic_cell_side_angstrom": 12.149, "positions_angstrom": {"C": [[6.423, 7.049, 1.542], [11.526, 7.401, 4.378], [10.28, 2.629, 3.39], [8.734, 6.231, 11.418], [7.073, 1.211, 6.314], [7.528, 4.398, 9.243], [7.317, 6.455, 6.633], [5.695, 4.061, 1.445], [3.617, 8.562, 3.754], [7.144, 2.993, 4.032], [8.848, 3.663, 6.686], [8.692, 4.636, 1.664], [11.634, 5.219, 2.372], [11.9, 4.459, 5.464], [5.389, 5.702, 4.074], [5.72, 3.947, 6.615], [10.036, 5.806, 7.698], [3.349, 5.987, 8.967], [4.069, 2.957, 3.376], [5.523, 5.905, 11.077], [9.472, 7.773, 2.014], [9.321, 5.404, 4.368], [4.164, 6.751, 6.202], [1.256, 6.782, 6.953], [2.659, 3.896, 6.267], [1.151, 2.727, 3.53], [2.078, 5.735, 3.98]], "Si": [[10.052, 4.863, 10.996], [11.942, 10.149, 1.809], [10.16, 11.426, 2.749], [4.333, 2.753, 1.41], [11.98, 2.613, 8.559], [2.101, 6.557, 10.412], [7.271, 3.055, 5.918], [10.944, 2.141, 1.594], [9.369, 7.771, 10.597], [10.428, 1.006, 4.451], [4.201, 2.758, 6.46], [5.686, 5.691, 5.964], [10.457, 6.454, 3.188], [2.129, 9.412, 4.644], [6.923, 10.754, 3.443], [7.779, 1.74, 11.847], [3.635, 9.383, 2.072], [2.315, 11.85, 4.291], [5.371, 9.099, 4.363], [3.228, 9.799, 8.016], [8.871, 10.482, 7.487], [8.739, 3.058, 9.945], [10.198, 8.862, 0.527], [3.599, 7.934, 9.376], [6.25, 0.316, 9.968], [0.495, 6.577, 8.73], [5.6, 8.671, 0.82], [5.657, 3.987, 3.332], [8.307, 5.189, 7.712], [0.512, 8.404, 3.229], [6.456, 7.137, 3.465], [2.494, 3.273, 0.096], [8.797, 10.679, 11.98], [10.531, 7.445, 8.514], [0.687, 1.391, 4.874], [2.87, 5.796, 7.144], [7.258, 5.238, 10.876], [0.839, 3.206, 6.489], [8.873, 0.568, 6.516], [6.673, 10.806, 1.039], [9.722, 2.369, 7.843], [6.553, 0.997, 4.473], [8.287, 6.499, 1.152], [3.697, 6.69, 4.349], [4.205, 1.405, 4.477], [5.973, 3.629, 8.492], [7.342, 3.826, 0.611], [7.919, 10.823, 9.738], [11.183, 4.798, 8.891], [5.835, 1.371, 7.883], [8.274, 6.814, 5.002], [9.03, 9.39, 3.257], [2.548, 3.853, 4.188], [10.545, 4.363, 1.036], [0.575, 6.158, 5.288], [1.431, 8.723, 6.848], [10.101, 8.396, 5.168], [1.208, 1.934, 1.762], [11.764, 3.787, 3.694], [7.056, 8.219, 7.414], [9.494, 0.51, 0.791], [4.516, 4.919, 9.84], [10.155, 4.834, 5.994], [8.759, 3.827, 3.393], [4.77, 8.514, 6.683], [2.63, 5.625, 0.51], [5.631, 0.659, 0.109], [1.889, 11.483, 1.975], [1.178, 6.216, 2.321], [5.152, 5.741, 0.774], [5.416, 7.787, 10.79], [7.323, 8.583, 9.714], [10.936, 9.306, 7.136]]}}, "structure_relaxed_by_dft": {"cubic_cell_side_angstrom": 12.149, "positions_angstrom": {"C": [[6.455, 7.038, 1.547], [11.523, 7.397, 4.387], [10.273, 2.618, 3.369], [8.752, 6.233, 11.406], [7.047, 1.204, 6.32], [7.509, 4.396, 9.242], [7.3, 6.448, 6.645], [5.7, 4.067, 1.458], [3.59, 8.558, 3.772], [7.142, 2.977, 4.027], [8.84, 3.658, 6.683], [8.707, 4.634, 1.659], [11.64, 5.234, 2.357], [11.895, 4.442, 5.461], [5.395, 5.7, 4.077], [5.717, 3.937, 6.618], [10.054, 5.791, 7.718], [3.354, 5.996, 8.958], [4.048, 2.98, 3.369], [5.508, 5.901, 11.081], [9.481, 7.783, 2.012], [9.322, 5.394, 4.37], [4.166, 6.76, 6.209], [1.244, 6.784, 6.955], [2.648, 3.908, 6.277], [1.146, 2.746, 3.511], [2.075, 5.748, 3.994]], "Si": [[10.065, 4.842, 10.992], [11.908, 10.169, 1.825], [10.111, 11.429, 2.781], [4.292, 2.831, 1.414], [11.957, 2.565, 8.563], [2.121, 6.603, 10.434], [7.271, 3.048, 5.917], [10.954, 2.143, 1.557], [9.404, 7.762, 10.566], [10.408, 1.011, 4.46], [4.184, 2.762, 6.459], [5.673, 5.688, 5.97], [10.463, 6.446, 3.194], [2.076, 9.422, 4.631], [6.929, 10.758, 3.393], [7.761, 1.733, 11.877], [3.737, 9.405, 2.119], [2.281, 11.873, 4.314], [5.396, 9.093, 4.333], [3.216, 9.785, 7.998], [8.853, 10.478, 7.471], [8.724, 3.036, 9.948], [10.231, 8.859, 0.495], [3.601, 7.974, 9.407], [6.239, 0.295, 9.975], [0.512, 6.534, 8.74], [5.66, 8.653, 0.823], [5.663, 3.988, 3.334], [8.309, 5.184, 7.718], [0.488, 8.408, 3.222], [6.474, 7.134, 3.475], [2.509, 3.26, 12.142], [8.858, 10.687, 11.959], [10.573, 7.442, 8.513], [0.662, 1.406, 4.877], [2.865, 5.799, 7.135], [7.256, 5.244, 10.881], [0.822, 3.195, 6.507], [8.854, 0.563, 6.526], [6.74, 10.779, 0.987], [9.716, 2.347, 7.854], [6.55, 1.01, 4.456], [8.31, 6.495, 1.147], [3.707, 6.673, 4.358], [4.197, 1.401, 4.456], [5.963, 3.597, 8.501], [7.341, 3.834, 0.605], [7.961, 10.827, 9.74], [11.233, 4.754, 8.915], [5.795, 1.331, 7.87], [8.28, 6.796, 5.029], [9.046, 9.374, 3.287], [2.532, 3.868, 4.198], [10.554, 4.361, 1.034], [0.564, 6.145, 5.296], [1.413, 8.732, 6.824], [10.081, 8.371, 5.188], [1.206, 1.996, 1.727], [11.75, 3.795, 3.681], [7.071, 8.241, 7.402], [9.505, 0.509, 0.803], [4.491, 4.92, 9.839], [10.156, 4.827, 6.004], [8.762, 3.823, 3.386], [4.773, 8.524, 6.673], [2.638, 5.639, 0.528], [5.626, 0.649, 0.122], [1.814, 11.586, 1.995], [1.189, 6.224, 2.33], [5.15, 5.745, 0.786], [5.428, 7.785, 10.786], [7.346, 8.585, 9.719], [10.935, 9.305, 7.144]]}}, "run_times": ["melt and quenches on learned NEPs in LAMMPS, and an anneal on PET-MAD-S 1.6, 6 runs (100 atoms): 2,078 to 3,141 s each on 4 vCPUs (Intel Xeon).", "r²SCAN+rVV10 relaxation in VASP, 6 runs (100 atoms): 343 to 1,399 s each on 16 vCPUs (AMD EPYC, Intel Xeon).", "r²SCAN response to a field in VASP, with no result, 2 runs: 51 to 95 s each on 16 vCPUs (AMD EPYC, Intel Xeon).", "r²SCAN+rVV10 elastic constants in VASP, 6 runs (100 atoms): 679 to 1,613 s each on 16 vCPUs (AMD EPYC, Intel Xeon).", "HSE06 levels in VASP, 4 runs (100 atoms): 94 to 148 s each on 16 vCPUs (AMD EPYC, Intel Xeon).", "r²SCAN optical spectrum in VASP, 4 runs (100 atoms): 317 to 697 s each on 16 vCPUs (AMD EPYC, Intel Xeon).", "r²SCAN response to a field in VASP, 2 runs (100 atoms): 1,521 to 2,594 s each on 16 vCPUs (AMD EPYC).", "r²SCAN+rVV10 force constants in VASP, 2 runs (100 atoms): 415 to 489 s each on 16 vCPUs (AMD EPYC, Intel Xeon)."]}